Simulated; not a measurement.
{"formula": "VP2O7", "space_group": "Fdd2", "property": "electric field gradients and quadrupole couplings", "method": {"name": "r²SCAN+U (U = 1 eV on V)", "program": "dft", "known_error": "In our tests on 74 crystals, none a known magnet or with a U, 83 quadrupole couplings lay typically 10% from the measured ones, but small ones can be far off, and in four salts with nearly degenerate d orbitals Fe's Mössbauer splittings were mostly 1.6 to 3 times too large."}, "notes": ["The gradients are for atoms at rest. Vzz is the tensor's principal value of largest size. A coupling is the size of eQVzz/h, for the isotope's tabulated quadrupole moment Q (Stone, IAEA, INDC(NDS)-0833, 2021). A site's number counts its element's sites in the structure's order.", "The gradients are those of the magnetic state, whose order, uneven filling of the orbitals or slight distortion can give a site a gradient or an asymmetry that the structure's symmetry forbids. Where it makes a site's atoms differ, the largest is given. An NQR line leaves out the hyperfine field of that order, which would split it.", "The remaining notes are on the crystal's structure and ground state.", "r²SCAN+U can choose the wrong magnetic order, or give one to a crystal that really has none.", "A U can give moments to a compound with one d electron that really has none, as it does the metal SrVO₃, and VO₂, whose ions really pair."], "caution": "The crystal's structure or ground state is in some doubt; see the notes after the results.", "structure": {"cell": {"a": 15.522, "b": 15.589, "c": 4.246}, "sites": [["V", "8a", 0, 0, 0], ["P", "16b", 0.0448, 0.2055, 0.2258], ["O", "8a", 0, 0, 0.6271], ["O", "16b", 0.029, 0.1222, 0.07], ["O", "16b", 0.0292, 0.2816, 0.9807], ["O", "16b", 0.1201, 0.4721, 0.6254]], "relaxed_in": "r²SCAN+U (U = 1 eV on V)", "starting_structure": "a calculated one from the Open Quantum Materials Database"}, "values": {"sites": {"V": {"Vzz_1e21_V_per_m2": 7.07, "asymmetry": 0.1, "Vzz_axis": "along c (towards a neighbouring O)", "isotope": "51V", "quadrupole_coupling_size_MHz": 8.89, "highest_NQR_line_MHz": 1.9}, "P": {"Vzz_1e21_V_per_m2": -6.13, "asymmetry": 0.79}, "O1": {"Vzz_1e21_V_per_m2": 0.94, "asymmetry": 0.6, "isotope": "17O", "quadrupole_coupling_size_MHz": 0.58, "highest_NQR_line_MHz": 0.164}, "O2": {"Vzz_1e21_V_per_m2": 10.3, "asymmetry": 0.16, "isotope": "17O", "quadrupole_coupling_size_MHz": 6.38, "highest_NQR_line_MHz": 1.9}, "O3": {"Vzz_1e21_V_per_m2": 13.4, "asymmetry": 0.4, "isotope": "17O", "quadrupole_coupling_size_MHz": 8.31, "highest_NQR_line_MHz": 2.42}, "O4": {"Vzz_1e21_V_per_m2": 9.61, "asymmetry": 0.36, "isotope": "17O", "quadrupole_coupling_size_MHz": 5.95, "highest_NQR_line_MHz": 1.74}}}, "ground_state": {"method": "r²SCAN+U", "program": "dft", "energy_above_hull_meV_per_atom": 28, "magnetic_order": "antiferromagnetic"}, "notes_on_the_results": {"notes": ["By Löwdin's projections, V's d orbitals hold 3.19 electrons, and dxy + dx²−y² − (dxz + dyz)/2 − dz² is +0.25, with z along the axis of Vzz. These counts move charge from anions to cations, so they compare only between sites with like neighbours, and to about 0.03 electron. A positive imbalance makes Vzz more positive, but uneven p orbitals, which aren't counted, often outweigh it.", "The remaining notes are on the crystal's structure and ground state.", "The crystal lies 28 meV per atom above another structure of this formula, one from Alexandria in space group P-1.", "The electrons with a U may settle in several states, and this is the lowest that a search found in this cell."]}, "run_times": {"this_property": ["r²SCAN+U single point with electric field gradients (20 atoms, 160 k-points, spin-polarised): 51 s on 16 vCPUs (AMD EPYC).", "r²SCAN+U single point (20 atoms, 160 k-points, spin-polarised): 52 s on 16 vCPUs (AMD EPYC).", "Together these used 27 vCPU-minutes."]}}